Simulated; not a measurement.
{"formula": "LiTiO2", "space_group": "Fddd", "property": "Bader charges", "method": {"name": "r²SCAN+U (U = 1.4 eV on Ti), with Bader's analysis of the density", "program": "our DFT code", "known_error": "In our tests on over 100 crystals, our DFT code's and VASP's mean charges of an element differed by 0.01 e in the median, and by about 0.3 e at most, in perchlorates, where our DFT code's match a calculation with all the electrons."}, "notes": ["A Bader charge is not an oxidation state: in a salt it's usually smaller, and in an alloy it also counts how the atoms share the space.", "Our own script averages the atoms' charges, and gives any maximum of the density on a bond between two like atoms of a non-metal or metalloid to those atoms.", "The remaining notes are on the crystal's structure and ground state.", "r²SCAN+U can choose the wrong magnetic order, or give one to a crystal that really has none.", "A U can give moments to a compound with one d electron that really has none, as it does the metal SrVO₃, and VO₂, whose ions really pair.", "With a U, an order of the d orbitals can distort a crystal far more than it really does."], "values": {"mean_charges_e": {"Li": 0.89, "Ti": 2.02, "O": -1.46}, "mean_basin_volumes_Å3": {"Li": 2.8, "Ti": 7.9, "O": 12.9}}, "structure": {"origin_choice": 2, "cell": {"a": 5.734, "b": 5.816, "c": 8.749}, "sites": [["Li", "8a", 0.125, 0.125, 0.125], ["Ti", "8b", 0.125, 0.125, 0.625], ["O", "16g", 0.125, 0.125, 0.3836]], "relaxed_in": "r²SCAN+U (U = 1.4 eV on Ti)", "starting_structure": "a calculated one from the Materials Project"}, "ground_state": {"method": "r²SCAN+U", "program": "our DFT code", "energy_above_hull_meV_per_atom": 7, "magnetic_order": "antiferromagnetic"}, "notes_on_the_results": {"notes": ["The remaining notes are on the crystal's structure and ground state.", "The crystal's relaxation began in space group I4_1/amd with 8 atoms in the primitive cell, and didn't keep that symmetry.", "The crystal lies 7 meV per atom above another structure of this formula, one from the Materials Project in space group C2/c."]}, "run_times": {"this_property": ["Our DFT code, r²SCAN+U single point with Bader charges (16 atoms, 280 k-points, spin-polarised): 28 s on 16 vCPUs (AMD EPYC)."]}}